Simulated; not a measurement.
{"formula": "SrCuZn2", "space_group": "R-3m", "property": "plasma frequency and Fermi velocity", "method": {"name": "r²SCAN", "program": "The DFT code and BoltzTraP2 26.3.1", "known_error": "In our tests on 28 metals, its plasma frequencies missed the measured ones by 13% in the median and were mostly too high, most of all in the magnets Fe and FeSn, at 1.7 and 2.6 times the measured."}, "notes": ["BoltzTraP2 interpolated the bands from 264 irreducible k-points. The sums over the Fermi surface are at 300 K, without spin–orbit coupling. The plasma frequency is Drude's, unscreened. All electrons are taken to have one mean free path λ, which isn't calculated. Correlations that make electrons heavier are left out."], "structure": {"cell": {"a": 4.267, "c": 16.455}, "sites": [["Sr", "3a", 0, 0, 0], ["Cu", "3b", 0, 0, 0.5], ["Zn", "6c", 0, 0, 0.1919]], "relaxed_in": "r²SCAN", "starting_structure": "a calculated one from the Alexandria database"}, "values": {"plasma_frequency_eV": 5.9, "rms_fermi_velocity_1e5_m_per_s": 7.62, "resistivity_times_mean_free_path_1e-16_ohm_m2": 12.1, "lowest_plasma_frequency_eV": 3.12, "highest_plasma_frequency_eV": 6.88, "resistivity_times_mean_free_path_along_best_axis_1e-16_ohm_m2": 9.22, "resistivity_times_mean_free_path_along_worst_axis_1e-16_ohm_m2": 31.6}, "ground_state": {"method": "r²SCAN", "program": "dft", "energy_above_hull_meV_per_atom": 13, "magnetic_order": "none"}, "notes_on_the_results": {"notes": ["The plasma frequency is 6.88 eV in the ab plane and 3.12 along c, with a root mean square of 5.90. On their own k-mesh, these sums have 0.49 states per eV and atom at the Fermi level.", "The resistivity times λ is 9.22 × 10⁻¹⁶ Ω m² in the ab plane and 31.6 along c, with a harmonic mean of 12.1.", "The remaining notes are on the crystal's structure and ground state.", "Another structure of this formula, one from Alexandria in space group Cmcm, lies 10 meV per atom below the crystal."]}, "run_times": {"this_property": ["r²SCAN single point with band energies, 3 runs (4 atoms, 675 k-points): from 14 s (bands at 111 k-points) to 33 s (bands at 320 k-points) on 4 vCPUs (Intel Xeon), summing to 72 s.", "BoltzTraP2, band interpolation and Boltzmann transport, 2 runs (4 atoms, 3 bands): 10 s (264 irreducible k-points) and 12 s (111 irreducible k-points) on 4 vCPUs (Intel Xeon).", "Together these used 6.3 vCPU-minutes."]}}